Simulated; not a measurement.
{"formula": "Na2PbSnS4", "space_group": "Pmn2_1", "property": "electric field gradients and quadrupole couplings", "method": {"name": "r²SCAN+rVV10", "program": "dft", "known_error": "In our tests on 74 crystals, 83 quadrupole couplings of various elements lay typically 10% from the measured ones, and within 25% four times in five, though small ones can be far off."}, "notes": ["The gradients are for atoms at rest. Vzz is the tensor's principal value of largest size. A coupling is the size of eQVzz/h, for the isotope's tabulated quadrupole moment Q (Stone, IAEA, INDC(NDS)-0833, 2021). A site's number counts its element's sites in the structure's order.", "Spin–orbit coupling is left out, which can move the gradients at and beside Pb and Sn. In our tests it moved some heavy elements' by next to nothing, and Bi's in Bi₂Se₃ by over half.", "We haven't compared a gradient at Pb with measurement, so the known error doesn't cover it.", "The remaining notes are on the crystal's structure and ground state.", "The gap in r²SCAN+rVV10 is typically 20 to 30% too narrow, by our tests."], "caution": "Some of these results are doubtful; see the notes after them.", "structure": {"cell": {"a": 9.96, "b": 7.149, "c": 5.951}, "sites": [["Na", "4b", 0.2431, 0.1925, 0], ["Pb", "2a", 0, 0.7344, 0.0097], ["Sn", "2a", 0, 0.3456, 0.5612], ["S", "2a", 0, 0.3673, 0.9709], ["S", "2a", 0, 0.6747, 0.4717], ["S", "4b", 0.207, 0.1921, 0.4799]], "relaxed_in": "r²SCAN+rVV10", "starting_structure": "a calculated one from the Alexandria database"}, "values": {"sites": {"Na": {"Vzz_1e21_V_per_m2": -0.68, "asymmetry": 0.43, "Vzz_axis": "towards a neighbouring S", "isotope": "23Na", "quadrupole_coupling_size_MHz": 1.7, "highest_NQR_line_MHz": 0.876}, "Pb": {"Vzz_1e21_V_per_m2": -30.4, "asymmetry": 0.41}, "Sn": {"Vzz_1e21_V_per_m2": 7.19, "asymmetry": 0.64}, "S1": {"Vzz_1e21_V_per_m2": -11.0, "asymmetry": 0.64, "isotope": "33S", "quadrupole_coupling_size_MHz": 18.5, "highest_NQR_line_MHz": 9.85}, "S2": {"Vzz_1e21_V_per_m2": 11.2, "asymmetry": 0.86, "isotope": "33S", "quadrupole_coupling_size_MHz": 18.7, "highest_NQR_line_MHz": 10.4}, "S3": {"Vzz_1e21_V_per_m2": 15.8, "asymmetry": 0.15, "isotope": "33S", "quadrupole_coupling_size_MHz": 26.5, "highest_NQR_line_MHz": 13.3}}}, "ground_state": {"method": "r²SCAN+rVV10", "program": "dft", "energy_above_hull_meV_per_atom": 69, "magnetic_order": "none"}, "notes_on_the_results": {"notes": ["Where the asymmetry is near 1, Vzz's sign and axis say little."]}, "run_times": {"this_property": ["r²SCAN+rVV10 single point with electric field gradients (16 atoms, 90 k-points): 25 s on 4 vCPUs (AMD EPYC)."]}}